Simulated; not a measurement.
{"formula": "BaSn4Bi", "space_group": "Immm", "property": "Bader charges", "method": {"name": "r²SCAN, with Bader's analysis of the density", "program": "our DFT code", "known_error": "In our tests on over 100 crystals, our DFT code's and VASP's mean charges of an element differed by 0.01 e in the median, and by about 0.3 e at most, in perchlorates, where our DFT code's match a calculation with all the electrons."}, "notes": ["A Bader charge is not an oxidation state: in a salt it's usually smaller, and in an alloy it also counts how the atoms share the space.", "Our own script averages the atoms' charges, and gives any maximum of the density on a bond between two like atoms of a non-metal or metalloid to those atoms.", "Electrons between the atoms, as in an electride, count as an atom's unless the density has a maximum there.", "The values leave out spin–orbit coupling.", "The remaining notes are on the crystal's structure and ground state.", "r²SCAN puts grey tin, the reference for Sn, about 0.1 eV per atom too far below white tin, the metal (against the real difference in Mehl et al., arXiv:2010.07168). So a metal's formation energy can be about 0.1 eV too high for each Sn atom, as our fit to measured intermetallics also finds, with a wide scatter. That changes its energy above the hull only where elemental Sn is a competing phase."], "values": {"mean_charges_e": {"Ba": 1.24, "Sn": -0.26, "Bi": -0.2}, "mean_basin_volumes_Å3": {"Ba": 28.9, "Sn": 32.5, "Bi": 32.8}}, "structure": {"cell": {"a": 4.67, "b": 7.375, "c": 11.124}, "sites": [["Ba", "2a", 0, 0, 0], ["Sn", "8l", 0, 0.1984, 0.3294], ["Bi", "2d", 0.5, 0, 0.5]], "relaxed_in": "r²SCAN", "starting_structure": "a calculated one from the Alexandria database"}, "ground_state": {"method": "r²SCAN", "program": "our DFT code", "energy_above_hull_meV_per_atom": 75, "magnetic_order": "none"}, "run_times": {"this_property": ["Our DFT code, r²SCAN single point with Bader charges (6 atoms, 540 k-points): 22 s on 4 vCPUs (AMD EPYC)."]}}